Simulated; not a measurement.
{"formula": "Zr6In5Sn", "space_group": "Immm", "property": "electric field gradients and quadrupole couplings", "method": {"name": "r²SCAN", "program": "dft", "known_error": "In our tests on 74 crystals, 83 quadrupole couplings of various elements lay typically 10% from the measured ones, and within 25% four times in five, though small ones can be far off."}, "notes": ["The gradients are for atoms at rest. Vzz is the tensor's principal value of largest size. A coupling is the size of eQVzz/h, for the isotope's tabulated quadrupole moment Q (Stone, IAEA, INDC(NDS)-0833, 2021). A site's number counts its element's sites in the structure's order.", "Spin–orbit coupling is left out, which can move the gradients at and beside In and Sn. In our tests it moved some heavy elements' by next to nothing, and Bi's in Bi₂Se₃ by over half."], "caution": "Some of these results are doubtful; see the notes after them.", "structure": {"cell": {"a": 4.457, "b": 8.848, "c": 13.383}, "sites": [["Zr", "4g", 0, 0.2574, 0], ["Zr", "8l", 0, 0.2464, 0.3337], ["In", "2b", 0, 0.5, 0.5], ["In", "4i", 0, 0, 0.163], ["In", "4j", 0.5, 0, 0.3266], ["Sn", "2c", 0.5, 0.5, 0]], "relaxed_in": "r²SCAN", "starting_structure": "a calculated one from the Alexandria database"}, "values": {"sites": {"Zr1": {"Vzz_1e21_V_per_m2": 5.29, "asymmetry": 0.3, "isotope": "91Zr", "quadrupole_coupling_size_MHz": 22.5, "highest_NQR_line_MHz": 6.63}, "Zr2": {"Vzz_1e21_V_per_m2": 5.21, "asymmetry": 0.16, "isotope": "91Zr", "quadrupole_coupling_size_MHz": 22.2, "highest_NQR_line_MHz": 6.62}, "In1": {"Vzz_1e21_V_per_m2": -15.2, "asymmetry": 0.08, "Vzz_axis": "along b", "isotope": "115In", "quadrupole_coupling_size_MHz": 283, "highest_NQR_line_MHz": 47.2}, "In2": {"Vzz_1e21_V_per_m2": -14.2, "asymmetry": 0.03, "Vzz_axis": "along b", "isotope": "115In", "quadrupole_coupling_size_MHz": 266, "highest_NQR_line_MHz": 44.3}, "In3": {"Vzz_1e21_V_per_m2": -17.3, "asymmetry": 0.09, "Vzz_axis": "along b", "isotope": "115In", "quadrupole_coupling_size_MHz": 323, "highest_NQR_line_MHz": 53.9}, "Sn": {"Vzz_1e21_V_per_m2": -16.6, "asymmetry": 0.1}}}, "ground_state": {"method": "r²SCAN", "program": "dft", "energy_above_hull_meV_per_atom": 32, "magnetic_order": "none"}, "notes_on_the_results": {"notes": ["By Löwdin's projections, In1's p orbital along the axis of Vzz holds 0.97 electrons, and the two across it 0.72 each on average; In2's p orbital along the axis of Vzz holds 0.96 electrons, and the two across it 0.73 each on average; In3's p orbital along the axis of Vzz holds 0.97 electrons, and the two across it 0.71 each on average. These counts move charge from anions to cations, so they compare only between sites with like neighbours, and to about 0.03 electron. In our tests such counts followed large changes of a gradient, but not always those of about 10%.", "At Zr1, Zr2 and Sn, a coarser mesh of k-points may change the gradient by up to a quarter, or by 0.04 × 10²¹ V/m² where it is small."]}, "run_times": {"this_property": ["r²SCAN single point with electric field gradients (12 atoms, 768 k-points): 17 s on 16 vCPUs (AMD EPYC).", "r²SCAN single point with electric field gradients (12 atoms, 324 k-points): 27 s on 4 vCPUs (AMD EPYC).", "r²SCAN single point (12 atoms, 324 k-points): 42 s on 4 vCPUs (AMD EPYC).", "Together these used 9.1 vCPU-minutes."]}}